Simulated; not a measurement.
{"formula": "BaSn2Bi", "space_group": "Cm", "property": "electric field gradients and quadrupole couplings", "method": {"name": "r²SCAN+rVV10", "program": "dft", "known_error": "In our tests on 74 crystals, 83 quadrupole couplings of various elements lay typically 10% from the measured ones, and within 25% four times in five, though small ones can be far off."}, "notes": ["The gradients are for atoms at rest. Vzz is the tensor's principal value of largest size. A coupling is the size of eQVzz/h, for the isotope's tabulated quadrupole moment Q (Stone, IAEA, INDC(NDS)-0833, 2021, and for Bi arXiv:2503.19488). A site's number counts its element's sites in the structure's order. The gradients are calculated with harder PAW data than usual, which can change the gradients at elements other than Bi by about a tenth.", "Spin–orbit coupling is left out, which can move the gradients at and beside Sn and Bi. In our tests it moved some heavy elements' by next to nothing, and Bi's in Bi₂Se₃ by over half."], "structure": {"cell": {"a": 12.665, "b": 7.304, "c": 11.951, "beta": 110.19}, "sites": [["Ba", "2a", 0, 0, 0], ["Ba", "2a", 0.1514, 0, 0.4636], ["Ba", "2a", 0.4155, 0, 0.2541], ["Ba", "2a", 0.572, 0, 0.7229], ["Sn", "2a", 0.6924, 0, 0.4942], ["Sn", "2a", 0.8811, 0, 0.2402], ["Sn", "4b", 0.1757, 0.296, 0.2406], ["Sn", "4b", 0.3182, 0.2161, 0.7429], ["Sn", "4b", 0.3933, 0.2964, 0.491], ["Bi", "2a", 0.0924, 0, 0.7355], ["Bi", "2a", 0.4906, 0, 0.988], ["Bi", "4b", 0.2472, 0.2548, 0.992]], "relaxed_in": "r²SCAN+rVV10", "starting_structure": "a calculated one from the Materials Project"}, "values": {"sites": {"Ba1": {"Vzz_1e21_V_per_m2": 3.83, "asymmetry": 0.04, "isotope": "137Ba", "quadrupole_coupling_size_MHz": 21.8, "highest_NQR_line_MHz": 10.9}, "Ba2": {"Vzz_1e21_V_per_m2": -1.23, "asymmetry": 0.15, "isotope": "137Ba", "quadrupole_coupling_size_MHz": 7.0, "highest_NQR_line_MHz": 3.51}, "Ba3": {"Vzz_1e21_V_per_m2": -0.66, "asymmetry": 0.36, "isotope": "137Ba", "quadrupole_coupling_size_MHz": 3.76, "highest_NQR_line_MHz": 1.92}, "Ba4": {"Vzz_1e21_V_per_m2": 0.65, "asymmetry": 0.09, "isotope": "137Ba", "quadrupole_coupling_size_MHz": 3.72, "highest_NQR_line_MHz": 1.86}, "Sn1": {"Vzz_1e21_V_per_m2": 11.5, "asymmetry": 0.26}, "Sn2": {"Vzz_1e21_V_per_m2": 11.2, "asymmetry": 0.19}, "Sn3": {"Vzz_1e21_V_per_m2": 10.8, "asymmetry": 0.31}, "Sn4": {"Vzz_1e21_V_per_m2": 12.3, "asymmetry": 0.78}, "Sn5": {"Vzz_1e21_V_per_m2": 10.6, "asymmetry": 0.36}, "Bi1": {"Vzz_1e21_V_per_m2": 56.2, "asymmetry": 0.05, "Vzz_axis": "at 45° to its shortest bond (to Sn)", "isotope": "209Bi", "quadrupole_coupling_size_MHz": 574, "highest_NQR_line_MHz": 95.6}, "Bi2": {"Vzz_1e21_V_per_m2": 65.1, "asymmetry": 0.1, "Vzz_axis": "at 41° to its shortest bond (to Sn)", "isotope": "209Bi", "quadrupole_coupling_size_MHz": 664, "highest_NQR_line_MHz": 111}, "Bi3": {"Vzz_1e21_V_per_m2": 65.7, "asymmetry": 0.12, "Vzz_axis": "at 38° to its shortest bond (to Sn)", "isotope": "209Bi", "quadrupole_coupling_size_MHz": 671, "highest_NQR_line_MHz": 112}}}, "ground_state": {"method": "r²SCAN+rVV10", "program": "dft", "energy_above_hull_meV_per_atom": 33, "magnetic_order": "none"}, "notes_on_the_results": {"notes": ["By Löwdin's projections, Bi1's p orbital along the axis of Vzz holds 0.92 electrons, and the two across it 1.13 each on average; Bi2's p orbital along the axis of Vzz holds 0.89 electrons, and the two across it 1.13 each on average; Bi3's p orbital along the axis of Vzz holds 0.89 electrons, and the two across it 1.14 each on average. These counts move charge from anions to cations, so they compare only between sites with like neighbours, and to about 0.03 electron. In our tests such counts followed large changes of a gradient, but not always those of about 10%.", "At Ba1, Ba2, Ba3, Ba4, Sn1, Sn2, Sn3, Sn4 and Sn5, a coarser mesh of k-points may change the gradient by up to a quarter, or by 0.04 × 10²¹ V/m² where it is small."]}, "run_times": {"this_property": ["r²SCAN+rVV10 single point with electric field gradients, 2 runs (16 atoms, 800 eV cutoff): 2.3 min (192 k-points) and 9.4 min (405 k-points) on 16 vCPUs (AMD EPYC).", "r²SCAN+rVV10 single point (16 atoms, 192 k-points): 51 s on 16 vCPUs (AMD EPYC).", "Together these used 3.3 vCPU-hours."]}}